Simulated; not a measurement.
{"formula": "Sr2ZnGeSi2", "space_group": "P6_3/mmc", "property": "band gap", "method": {"name": "HSE06, without phonons or spin–orbit coupling", "program": "dft", "known_error": "In our tests HSE06 closed several narrow gaps, of up to 0.3 eV, and an optical one of 0.75 eV. A zero can also be false where the real crystal has a lower symmetry."}, "structure": {"cell": {"a": 4.181, "c": 18.853}, "sites": [["Sr", "4e", 0, 0, 0.1276], ["Zn", "2c", "1/3", "2/3", 0.25], ["Ge", "2d", "1/3", "2/3", 0.75], ["Si", "4f", "1/3", "2/3", 0.0165]], "relaxed_in": "r²SCAN", "starting_structure": "a calculated one, made by putting other elements into a structure from the Materials Project or the Crystallography Open Database and relaxing it with the learned potential PET-OMat"}, "values": {"band_gap_eV": 0.0}, "ground_state": {"method": "r²SCAN", "program": "dft", "energy_above_hull_meV_per_atom": 43, "band_gap_eV": 0.0, "magnetic_order": "none"}, "run_times": {"this_property": ["HSE06 single point with band energies (12 atoms, 98 k-points, bands at 4 k-points): 29 s on 16 vCPUs (AMD EPYC)."]}}